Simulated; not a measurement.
{"formula": "YNbO4", "space_group": "C2/c", "property": "point defect", "of": {"defect": "O vacancy", "site": ["O", "8f", 0.2469, 0.4675, 0.2017]}, "method": {"name": "r²SCAN supercell at one k-point, searched from several starting structures in PBEsol, corrected for its size, and set against HSE06's band edges", "program": "VASP 6.6.1, with our DFT code for the band edges and the permittivity, our DFT code for the search for higher spins, and pydefect 0.10.1 for the correction", "known_error": "Seven anion vacancies' levels were 0.6 eV from measured ones on average; formation energies were 0.5 eV off for Schottky and Frenkel pairs, nearly all in halides, and a like calculation of neutral oxygen vacancies was 0.8 eV off."}, "notes": ["Charges from +2 to −2 were calculated, in a supercell of 60 atoms whose images lie 9.8 Å apart. There, at one mean-value k-point, away from Γ, VASP relaxed eleven defect structures with PBEsol, and then, with r²SCAN, the best at each charge that the defect held. A relaxation stops, often at its first step in the second functional, once it is predicted to gain under 4 meV more in the first or 8 meV in the second, and that gain is counted. One that runs out of steps may have up to 50 meV left. The size correction (after Kumagai and Oba) uses a static permittivity of 13 to 30 by axis. Of two sites it is on the one that is lowest at a charge of +2, by 0.16 eV in PBEsol. Its other charges were started only there, and on another site its levels may differ.", "The remaining notes are on the crystal's structure and ground state.", "In a wide-gap oxide of Ti, V, Nb, Ta, Mo or W, the gap in r²SCAN is typically 0 to 15% below the measured edge of absorption, by our tests."], "caution": "Some of these results are doubtful; see the notes after them.", "values": {"host_band_gap_eV": 5.24, "stable_charges": [2, 1, 0, -1], "further_charges_may_be_stable": true, "transition_levels": [{"charges": "+2/+1", "above_valence_band_eV": 3.28, "below_conduction_band_eV": 1.96}, {"charges": "+1/0", "above_valence_band_eV": 3.85, "below_conduction_band_eV": 1.39}, {"charges": "0/-1", "above_valence_band_eV": 4.66, "below_conduction_band_eV": 0.58}], "formation_energy_with_fermi_level_at_valence_band_top_eV": {"+2": -5.48, "+1": -2.2, "0": 1.64, "-1": 6.3}, "formation_energy_with_fermi_level_in_mid_gap_eV": -0.24, "growth_for_these_energies": {"favours_the_defect": "most", "chemical_potentials_from_elements_at_0_K_eV": {"O": -4.35}, "in_equilibrium_with": ["solid Y₁₁Nb₃O₂₄ (structure by analogy)", "solid YNb₃O₆ from our own calculations"]}, "opposite_growth": {"chemical_potentials_from_elements_at_0_K_eV": {"O": -1.1}, "in_equilibrium_with": ["O₂ gas at 1000 K and 1 bar"], "adds_to_formation_energy_eV": 3.25}, "unpaired_electrons": {"+2": 0, "+1": 1, "0": 0, "-1": 1}, "capture_of_a_carrier": {"charge_before": 1, "captures": "hole", "zero_phonon_line_eV": 3.28, "relaxation_energy_eV": null, "mean_phonon_energy_meV": null, "huang_rhys_factor": null, "classical_barrier_to_nonradiative_capture_eV": null, "emission_peak_if_radiative_eV": null, "emission_width_at_300_K_eV": null}}, "structure": {"cell": {"a": 7.084, "b": 10.985, "c": 5.093, "beta": 131.81}, "sites": [["Y", "4e", 0, 0.1285, 0.25], ["Nb", "4e", 0, 0.6081, 0.25], ["O", "8f", 0.1604, 0.2896, 0.6617], ["O", "8f", 0.2469, 0.4675, 0.2017]], "relaxed_in": "r²SCAN", "starting_structure": "a measured one from the Crystallography Open Database"}, "ground_state": {"method": "r²SCAN", "program": "our DFT code", "energy_above_hull_meV_per_atom": 0, "magnetic_order": "none"}, "notes_on_the_results": {"notes": ["Aligned by the mean electrostatic potential, HSE06's valence-band top lies 0.71 eV below r²SCAN's, and its conduction-band bottom 0.43 eV above r²SCAN's, whose gap is 4.10 eV with the supercell's settings. Unless it is said below, a deep level stays put while those edges move, so its depth changes by that edge's shift.", "At a charge of +2, its nearest Nb (at first 1.92 Å away) moves about 0.5 Å outwards, and its nearest Y (at first 2.33 Å away) moves about 0.2 Å outwards. At a charge of +1, with one unpaired electron and 72% of the atoms' spin on one Nb, its nearest Nb (at first 1.92 Å away) moves about 0.1 Å outwards, and its nearest Y (at first 2.33 Å away) moves about 0.15 Å outwards. At a charge of 0, its nearest Nb (at first 1.92 Å away) moves about 0.05 Å inwards, and its nearest Y (at first 2.33 Å away) moves about 0.05 Å outwards. At a charge of −1, with one unpaired electron and 57% of the atoms' spin on one Nb, its nearest Nb (at first 1.92 Å away) moves about 0.1 Å inwards, and its nearest Y (at first 2.33 Å away) moves by under 0.05 Å on average.", "Where a closed shell's last filled and first empty orbitals lay close in energy and were at least partly localised, our DFT code relaxed it in r²SCAN both without spin and as a triplet. For the charge of −2, where they lay 0.19 eV apart, the triplet was then relaxed in VASP too, and there it lies 0.74 eV lower than the closed shell once the spread carriers have moved with the band edges (0.31 eV lower before), and so takes its place. No state with opposed spins and no net moment was sought.", "At a charge of +1 the defect can capture a hole from the valence-band top, which frees 3.28 eV. The energy that the atoms then give to phonons is too sensitive to the small forces that were left on the initial structure, so it isn't given, and nor is what follows from it. Any error in HSE06's gap passes into these energies. The hole is taken from its band's edge, though by this method it first traps itself in this crystal, by 0.35 eV, which would lower the zero-phonon line by as much.", "These further numbers aren't settled. A state at a charge of −2 isn't counted, since a carrier is too loosely held for this method to be trusted on its energy. If it is counted, then by r²SCAN's own states, at +2, +1, 0, −1 and −2, (−1/−2) lies 0.05 eV below the conduction-band bottom. A carrier in a wide orbital is counted from its band edge there, and moves with it from r²SCAN to HSE06. The energy of so spread an electron depends on the cell. At its one k-point, the perfect crystal's lowest empty level lies 0.05 eV above the conduction-band bottom.", "O₂ is taken as no richer than at 1000 K and 1 bar, and all else is at 0 K. With the Fermi level less than 2.74 eV above the valence-band top its energy is below zero, so it would form until it had pushed the Fermi level back.", "By this method, the last electron at a charge of −1 is bound hardly more deeply, if at all, than one that traps itself in the perfect crystal, which gains 0.65 eV with its self-interaction avoided. So it may belong or pass to the host, and that charge may not be stable. In such a compound of Nb, HSE06's gap may be too wide as well as too narrow, and the levels' depths err with it. The edges' error also passes into the formation energies of charged states, and of those with a shallow or localised carrier."]}, "run_times": {"this_property": ["Our DFT code, r²SCAN single point (12 atoms, 75 k-points): 4 s on 4 vCPUs (Intel Xeon).", "Our DFT code, HSE06 single point with band energies (12 atoms, 45 k-points, bands at 6 k-points): 35 s on 16 vCPUs (Intel Xeon).", "Our DFT code, r²SCAN single point with band energies (12 atoms, 128 k-points, bands at 4 k-points): 9 s on 4 vCPUs (Intel Xeon).", "Our DFT code, r²SCAN DFPT Γ-point phonons, permittivity and Born charges with their ground state (12 atoms, 75 k-points): 2.4 min on 16 vCPUs (Intel Xeon).", "pydefect, finite-size charge corrections, 17 runs: 2 to 4 s each on 4 vCPUs (AMD EPYC), summing to 37 s.", "Our DFT code, r²SCAN relaxation of a supercell's atoms, to compare its spins, 2 runs (59 atoms, 1 k-point): 3.2 min (6 steps) and 14 min (spin-polarised, 10 steps) on 4 vCPUs (Intel Xeon).", "Its runs, timed or not, include those on the perfect crystal, and any on an element, but not those behind its hull of competing phases."]}}